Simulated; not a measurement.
{"property": "how strain changes a hop's barrier", "host": "zinc-blende AlAs", "formula": "AlAs", "defect": "an interstitial Cl", "symbol": "Cl_i", "method": "Plane-wave PAW DFT, in a supercell of 256 sites with one k-point away from Γ, Gaussian smearing of 0.01 eV and no symmetry, at 0 K and without vibrations, dispersion or spin–orbit coupling. The starts are the lowest form and the highest saddle of the lowest path for long-range travel that a search with elastic bands had found in r²SCAN, without strain and with an older build. r²SCAN relaxed the atoms to 0.005 eV/Å without strain, and to 0.01 at each strain of the series. The saddle, to twice those forces, came from a minimum-mode search that tested its curvature and order once but not its ends, and was mostly followed by relaxations across that mode and our own Newton steps along it. HSE06 and PBEsol each moved the atoms again, without strain. Each method has its own lattice and elastic constants, and its cutoff's middle is 450 eV in r²SCAN, 390 eV in HSE06 and 390 eV in PBEsol. Each relaxed cell was searched for lower electronic states. A strained one starts from the unstrained structure and magnetic order, so another form may come lower under strain. Dipoles come from the stress less the perfect supercell's, averaged over the defect's own symmetry. Charged formation energies have Kumagai and Oba's correction, with r²SCAN's static permittivity and its slope in the strain. Their dipoles take the band edge's own slope, in place of the program's estimated offset. A barrier is a plain difference of energies.", "known_error": "This kind missed its check against measurements. The main methods missed five measured migration volumes, all small, by 93% of their mean size on average. Only one was in a host with a gap, germanium, where r²SCAN has the right sign but over twice the size. No saddle's anisotropy was checked. A migration volume can depend on the supercell's size, mostly in oxides and Ge. In r²SCAN a larger supercell changed 13 of 77 migration volumes by over 10% and 0.5 Å³, with a median of 19% among those. Ten of them were among the 32 in oxides, and two among the five in Ge.", "definitions": "Strain and stress are positive in tension. The conventional cell's a lies along x and its b in the plane of x and y, and tensors are listed as xx, yy, zz, yz, xz and xy. The elastic dipole is minus the formation energy's slope in the strain, with the atoms' chemical potentials fixed. The relaxation volume is that energy's slope in the pressure, where 1 Å³ is 6.24 meV/GPa. It's the crystal's change of volume at a fixed number of sites. An atom's listed neighbours are only its nearest, and may leave out bonds that are over about a tenth longer. A charged defect's values depend on where its electrons go, and have the Fermi level tied to the valence band's top unless they name the conduction band. Where a strain splits either edge, dipoles and slopes take its mean. The barrier is the saddle's energy over the lowest form's, which needn't lie beside it, and leaves out the defect's formation. The migration dipole is the saddle's less the mean over the lowest form's orientations, and a positive migration volume means that pressure raises the barrier. Under biaxial strain the crystal is a film on the named plane with a free face, and under uniaxial stress a bar along the named direction with free sides, both by linear elasticity. Slopes are for the printed orientation under each equivalent plane or direction. The series takes at each sign the one that lowers the energy most, as if the defect could turn, and does so for the form and the saddle separately, so it gives the easiest copy of this hop, which needn't be enough for long-range travel. The barrier's slopes hold only while a strain splits the lowest form's orientations by less than kT.", "notes": ["This charge needn't be the stable one at a given Fermi level."], "host_crystal": {"space_group": "F-43m", "a_b_c_Å": {"r²SCAN": [5.679, 5.679, 5.679], "HSE06": [5.683, 5.683, 5.683], "PBEsol": [5.674, 5.674, 5.674]}, "volume_per_atom_Å3": {"r²SCAN": 22.89, "HSE06": 22.94, "PBEsol": 22.84}, "bulk_modulus_GPa": {"r²SCAN": 76, "HSE06": 76, "PBEsol": 72}, "elastic_constants_in_r²SCAN_GPa": {"C11": 116, "C12": 55, "C44": 58}, "band_gap_eV": {"r²SCAN": 1.81, "HSE06": 2.09, "PBEsol": 1.34}, "gap_under_pressure_meV_per_GPa": {"r²SCAN": -19.6, "HSE06": -21.4, "PBEsol": -23.3}}, "lowest_form": {"charge": 1, "net_spin_μB": 0, "structure_in_r²SCAN": {"point_group_within_0.04_Å": "m", "in_words": "One Cl lies between the sites, with 1 Al at 2.21 Å and 1 As at 2.27 Å. One As has 1 Cl at 2.27 Å and 3 Al at 2.44 to 2.51 Å, and lies 0.92 Å from a site of As, which in the perfect crystal has 4 neighbours at a mean 2.46 Å. The host's other largest moves are Al by 0.74 Å and As by 0.33 Å.", "nearest_atoms_Å": ["As 0.79 -0.79 0.20", "Cl -0.79 0.79 -0.20", "Al -1.64 1.64 -2.06", "Al 1.78 -1.78 -1.79", "Al 1.86 1.16 1.37", "Al -1.16 -1.86 1.37", "As -2.85 2.85 -0.28"]}, "Bader_charges_and_volumes_in_r²SCAN": "Cl -0.74 e and 24.0 Å³; As -1.04 e and 30.4 Å³; the perfect host's Al +2.11 e and 7.2 Å³; the perfect host's As -2.11 e and 38.6 Å³", "elastic_dipole_eV": {"r²SCAN": [10.3, 10.3, 11.9, -5.0, 5.0, -5.0], "HSE06": [10.1, 10.1, 11.5, -4.9, 4.9, -4.8], "PBEsol": [9.0, 9.0, 10.8, -4.3, 4.3, -3.9]}, "relaxation_volume_Å3": {"r²SCAN": 22.9, "HSE06": 22.4, "PBEsol": 21.3}, "relaxation_volume_with_the_Fermi_level_at_the_conduction_band_Å3": {"r²SCAN": 19.8, "HSE06": 18.9, "PBEsol": 17.5}}, "saddle": {"charge": 1, "net_spin_μB": 0, "structure_in_r²SCAN": {"point_group_within_0.04_Å": "mm2", "in_words": "One Cl lies between the sites, with 1 As at 2.24 Å and 2 Al at 2.40 Å. One As has 1 Cl at 2.24 Å and 2 Al at 2.39 Å, and lies 0.83 Å from a site of As, which in the perfect crystal has 4 neighbours at a mean 2.46 Å. The host's other largest moves are Al by 0.50 Å, Al by 0.50 Å, Al by 0.32 Å and Al by 0.32 Å.", "nearest_atoms_Å": ["As 0.00 0.00 -1.12", "Cl 0.00 0.00 1.12", "Al -1.59 1.59 -1.92", "Al 1.59 -1.59 -1.92", "Al -1.68 -1.68 1.47", "Al 1.68 1.68 1.47"]}, "Bader_charges_and_volumes_in_r²SCAN": "Cl -0.81 e and 23.6 Å³; As -0.91 e and 31.7 Å³", "elastic_dipole_eV": {"r²SCAN": [10.6, 10.6, 15.8, 0.0, 0.0, -0.2], "HSE06": [10.5, 10.5, 15.5, 0.0, 0.0, -0.4], "PBEsol": [10.0, 10.0, 13.3, 0.2, -0.2, 0.1]}, "relaxation_volume_Å3": {"r²SCAN": 26.2, "HSE06": 25.8, "PBEsol": 24.6}, "relaxation_volume_with_the_Fermi_level_at_the_conduction_band_Å3": {"r²SCAN": 23.0, "HSE06": 22.4, "PBEsol": 20.9}}, "hop": {"largest_moves_between_its_ends": "Cl by (-0.1, 2.0, 0.0) Å and As by (-0.9, -1.1, 0.0) Å", "barrier_eV": {"r²SCAN": 1.27, "HSE06": 1.27, "PBEsol": 1.28}, "migration_dipole_eV": {"r²SCAN": [-0.2, -0.2, 5.0, 0.0, 0.0, -0.2], "HSE06": [-0.1, -0.1, 5.0, 0.0, 0.0, -0.4], "PBEsol": [0.4, 0.4, 3.7, 0.2, -0.2, 0.1]}, "migration_volume_Å3": {"r²SCAN": 3.2, "HSE06": 3.4, "PBEsol": 3.4}, "slopes_of_the_barrier": {"meV_per_%_of_biaxial_strain": {"(0 0 1)": {"r²SCAN": 52, "HSE06": 49, "PBEsol": 29}, "(0 1 0), (1 0 0)": {"r²SCAN": -50, "HSE06": -50, "PBEsol": -37}}, "meV_per_%_of_strain_under_uniaxial_stress": {"[1 1 0]": {"r²SCAN": 28, "HSE06": 28, "PBEsol": 13}, "[1 -1 0]": {"r²SCAN": 23, "HSE06": 20, "PBEsol": 15}, "[1 0 -1], [0 1 1], [0 1 -1], [1 0 1]": {"r²SCAN": -25, "HSE06": -24, "PBEsol": -18}}}, "classical_rates_with_an_assumed_prefactor_of_1e13_per_s": {"at_400_°C": {"log10_of_hops_per_s": {"r²SCAN": 3.5, "HSE06": 3.5, "PBEsol": 3.4}, "factor_at_1_GPa_of_pressure": {"r²SCAN": 0.71, "HSE06": 0.69, "PBEsol": 0.7}, "range_of_the_methods_in_decades": 0.1}}}, "agreement_of_the_methods": "Each of the defect's volumes and slopes has 3 methods. Of the 10 that aren't close to zero, they agree on every sign, and their range is a median 19% of the largest size.", "series_in_r²SCAN": {"hydrostatic_pressure": {"volume_change_%": [-1.5, 0.0, 1.5], "pressure_GPa": [1.17, 0.0, -1.1], "lowest_form": {"mean_distance_from_Cl_to_its_1_nearest_Al_Å": [2.208, 2.212, 2.216]}, "saddle": {"mean_distance_from_Cl_to_its_1_nearest_As_Å": [2.236, 2.241, 2.246]}, "barrier_eV": [1.296, 1.273, 1.251]}, "biaxial_strain_on_(0 0 1)_unless_another_is_named": {"strain_%": [-2.0, -1.0, 0.0, 1.0, 2.0], "stress_GPa": [-2.55, -1.23, 0.0, 1.15, 2.24], "volume_change_per_unit_strain": 1.05, "lowest_form": {"plane": ["(0 0 1)", "(0 0 1)", null, "(0 1 0)", "(0 1 0)"], "mean_distance_from_Cl_to_its_1_nearest_Al_Å": [2.212, 2.212, 2.212, 2.217, 2.222]}, "saddle": {"plane": ["(0 0 1)", "(0 0 1)", null, "(0 1 0)", "(0 1 0)"], "mean_distance_from_Cl_to_its_1_nearest_As_Å": [2.229, 2.235, 2.241, 2.243, 2.246]}, "barrier_eV": [1.181, 1.234, 1.273, 1.231, 1.187]}, "uniaxial_stress_along_[1 1 0]_unless_another_is_named": {"strain_%": [-1.0, 0.0, 1.0], "stress_GPa": [-1.2, 0.0, 1.15], "volume_change_per_unit_strain": 0.52, "lowest_form": {"direction": ["[1 1 0]", null, "[0 1 -1]"], "mean_distance_from_Cl_to_its_1_nearest_Al_Å": [2.212, 2.212, 2.216]}, "saddle": {"direction": ["[1 1 0]", null, "[1 0 -1]"], "mean_distance_from_Cl_to_its_1_nearest_As_Å": [2.237, 2.241, 2.243]}, "barrier_eV": [1.301, 1.273, 1.3]}}, "run_times": ["r²SCAN relaxation and search for lower states of the perfect supercell, in the DFT code (256 atoms): 180 s on 32 vCPUs (AMD EPYC).", "r²SCAN relaxation and search for lower states, in the DFT code (257 atoms): 373 s on 32 vCPUs (Intel Xeon).", "r²SCAN relaxations and searches for lower states under strain of the perfect supercell, in the DFT code, 6 runs (256 atoms): 357 to 1,077 s each on 32 vCPUs (AMD EPYC, Intel Xeon).", "r²SCAN relaxations and searches for lower states under strain, in the DFT code (257 atoms): 2,641 s on 32 vCPUs (Intel Xeon).", "r²SCAN saddle search and search for lower states, in the DFT code (257 atoms): 1,632 s on 32 vCPUs (Intel Xeon).", "r²SCAN saddle searches and searches for lower states under strain, in the DFT code (257 atoms): 2,397 s on 32 vCPUs (AMD EPYC).", "HSE06 relaxation and search for lower states of the perfect supercell, in the DFT code (256 atoms): 62 s on one H200.", "HSE06 relaxation and search for lower states, in the DFT code (257 atoms): 60 s on one H200.", "HSE06 saddle search and search for lower states, in the DFT code (257 atoms): 63 s on one H200.", "PBEsol relaxation and search for lower states of the perfect supercell, in the DFT code (256 atoms): 256 s on 16 vCPUs (AMD EPYC).", "PBEsol relaxation and search for lower states, in the DFT code (257 atoms): 194 s on 16 vCPUs (AMD EPYC).", "PBEsol saddle search and search for lower states, in the DFT code (257 atoms): 395 s on 16 vCPUs (AMD EPYC)."]}